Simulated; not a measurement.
{"formula": "ZnTa2O6", "space_group": "P4_2/mnm", "property": "relaxed structure and ground state", "method": {"name": "revPBE", "program": "dft", "in_general": "The crystal is relaxed with density functional theory in a plane-wave PAW code, using revPBE, a GGA functional, with spin. DFT starts from a learned potential's guess (PET-MAD or PET-OMat) where that lies near the starting structure, and from the starting structure too where the guess goes far. A few collinear magnetic orders are tried wherever a moment survives, and the relaxation keeps the starting symmetry unless such an order lowers it. All this is at 0 K, for perfectly ordered crystals, without zero-point energy, spin–orbit coupling, a Hubbard U or long-range dispersion forces.", "caveats": ["This is the trirutile form. The usual form is orthorhombic, so a measurement may be of that."]}, "structure": {"cell": {"a": 4.829, "c": 9.284}, "sites": [["Zn", "2a", 0, 0, 0], ["Ta", "4e", 0, 0, 0.3314], ["O", "4f", 0.3136, 0.3136, 0], ["O", "8j", 0.2945, 0.2945, 0.321]], "relaxed_in": "revPBE", "starting_structure": "a calculated one from the Materials Cloud three-dimensional crystals database, as copied in the data set Massive Atomic Diversity", "before_relaxation": {"space_group": "P4_2/mnm", "cell": {"a": 4.741, "c": 9.156}, "sites": [["Zn", "2a", 0, 0, 0], ["Ta", "4e", 0, 0, 0.332], ["O", "4f", 0.3104, 0.3104, 0], ["O", "8j", 0.2954, 0.2954, 0.3232]]}}, "values": {"volume_Å3_per_atom": 12.03, "density_g_per_cm3": 8.03, "formation_energy_eV_per_atom": -2.369, "band_gap_eV": 2.92, "least_direct_gap_eV": 2.92, "magnetic_order": "none"}, "notes_on_the_results": {"notes": ["Relaxed ZnTa₂O₆: space group P4_2/mnm, 18 atoms in the primitive cell, 12.03 Å³ per atom, 8.03 g/cm³", "Neighbours: Zn has 6 O (2 at 2.14 and 4 at 2.18 Å) [ZnO₆ octahedron, angles 80 to 100°]. Ta has 6 O (2 at 1.99, 2 at 2.01 and 2 at 2.02 Å) [TaO₆ octahedron, angles 78 to 96°]. O1 has 2 Ta at 2.02 Å and 1 Zn at 2.14 Å. O2 has 2 Ta at 1.99 and 2.01 Å and 1 Zn at 2.18 Å. The shortest Zn–Ta distance is 3.08 Å and Ta–Ta 3.13 Å.", "Formation energy: −2.369 eV per atom, from hcp Zn (space group P6_3/mmc), bcc Ta (space group Im-3m) and O₂ molecules.", "Magnetism: no moments survive from a start with parallel spins.", "Band gap (revPBE): 2.92 eV, direct, at Γ."]}, "run_times": {"this_calculation": ["revPBE single point, 2 runs (18 atoms): 10 s (75 k-points, spin-polarised) and 13 s (192 k-points) on 4 vCPUs (Intel Xeon).", "revPBE relaxation (18 atoms, 75 k-points, 7 steps): 13 s on 4 vCPUs (Intel Xeon).", "revPBE single point with band energies, 2 runs (18 atoms, 75 k-points): 9 s (bands at 3 k-points) and 15 s (bands at 45 k-points) on 4 vCPUs (Intel Xeon).", "Together these used 4.0 vCPU-minutes."]}}